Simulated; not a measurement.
{"formula": "Sr4Pt2Bi5", "space_group": "P2/m", "property": "optical response and colour of a metal", "method": {"name": "r²SCAN+rVV10", "program": "dft", "known_error": "In our tests on 21 metals, its reflectance near 633 nm missed the measured one by 4 percentage points in the median, but by 19 to 28 in copper, TiN and AuAl₂, and in an earlier test by 38 in VN."}, "notes": ["The spectrum is that of independent particles, without local fields or spin–orbit coupling. The free electrons' damping isn't calculated, but taken as 0.1 eV. The transitions between bands are smeared by 0.1 eV, and their lifetimes, which would smooth peaks and dips, are left out.", "A reflectance is a flat surface's at normal incidence, and the colour is that of its mirror reflection in daylight. They and ε are means over polarisations. The film is free-standing and has that mean ε, and the sunlight is AM1.5G. The sphere is far smaller than the wavelength, and a value for a range is a mean over photon energy.", "The lowest plasmon is taken as the first energy at which ε₁ rises through zero with an ε₂ under 2, or under 5 if that zero is sharp. The strongest peak of energy loss can lie far higher. Over 8 eV ε₁ often grazes zero, so the plasmon can be many eV wide, and another zero could have counted. Its energy hasn't been tested against measurement."], "structure": {"cell": {"a": 7.839, "b": 4.624, "c": 9.406, "beta": 91.12}, "sites": [["Sr", "2m", 0.2708, 0, 0.5889], ["Sr", "2m", 0.2825, 0, 0.1366], ["Pt", "2n", 0.4152, 0.5, 0.3749], ["Bi", "1b", 0, 0.5, 0], ["Bi", "2n", 0.069, 0.5, 0.3411], ["Bi", "2n", 0.3829, 0.5, 0.8619]], "relaxed_in": "r²SCAN+rVV10", "starting_structure": "a calculated one from the Alexandria database"}, "values": {"unscreened_plasma_energy_of_free_electrons_eV": 3.05, "least_unscreened_plasma_energy_over_polarisations_eV": 2.54, "polarisation_of_plasmon_and_onset": "in the direction in which the crystal conducts best", "lowest_plasmon_eV": 11.54, "interband_onset_eV": null, "reflectance_percent": {"450 nm": 48, "550 nm": 46, "633 nm": 47, "650 nm": 47}, "permittivity_at_633_nm": {"ε1": -1.7, "ε2": 12}, "interband_ε2": {"0.5 eV": 45, "0.75 eV": 43, "1 eV": 27, "1.25 eV": 20, "1.5 eV": 17, "2 eV": 11, "3 eV": 12, "5 eV": 6.0}, "plasmonic_quality_−ε1/ε2_at_633_nm": 0.14, "colour_CIELAB": {"L*": 74, "a*": 1, "b*": -2, "C*": 2}, "sunlight_absorbed_by_an_opaque_piece_percent": 50, "daylight_through_a_10_nm_film_percent": 40, "width_of_hyperbolic_range_eV": 0.0, "absorption_of_a_small_sphere_in_water_um2_per_um3": {"400 to 700 nm": 14, "700 to 1350 nm": 5.8}, "mean_interband_ε2_from_800_to_2500_nm": 30}, "ground_state": {"method": "r²SCAN+rVV10", "program": "dft", "energy_above_hull_meV_per_atom": 55, "magnetic_order": "none"}, "notes_on_the_results": {"notes": ["The free electrons' plasma energy is 3.05 eV (3.8 at 35° from c, 2.6 along b and 2.5 at 36° from a). The plasmon is given for light polarised in the direction in which the crystal conducts best. With the transitions between bands, the lowest plasmon lies at 11.54 eV, where that polarisation's ε₁ rises through zero and ε₂, with the free electrons' part, is 0.69.", "Up to 8 eV, the mean ε₂ of the transitions between bands has a local peak of 12 at 3.0 eV. For light polarised in the direction in which the crystal conducts best, the ε₂ of the transitions between bands is already over 1 at 0.3 eV, the lowest energy that is looked at, so no onset is given. A clear window, in which it stays under 1 just above the plasmon, is looked for only where the plasmon lies under 5 eV.", "At 633 nm, by axis, ε is −12 + 19i at 3° from c, −0.45 + 15i nearly perpendicular to the bc plane and 7.8 + 1.8i along b. Depending on the polarisation, the reflectance runs from 23 to 68%, a contrast of 45 points.", "Between 0.5 and 5 eV, a small sphere of it in water absorbs with its most prominent peak at 0.87 eV, where its cross-section for each volume is 10 μm² per μm³ and ε is −2.8 + 3.2i for the polarisation that absorbs most. By 5 eV that cross-section has risen further, to 73. The sphere's plasmon needs ε₁ near −3.5 and a small ε₂.", "From 0.34 eV to 6.71 eV, ε₁ is negative for one polarisation and positive for another. But to count as hyperbolic it has to be larger in size than ε₂ in both, and no such range is 0.05 eV wide. Within that stretch it comes nearest at 2.60 eV, where ε is −7.6 + 10i at 11° from c and 14 + 4.0i along b."]}, "run_times": {"this_property": ["r²SCAN+rVV10 single point with independent-particle optics (11 atoms, 192 k-points, 96-point k-mesh for the optics, 199 bands, k·p interpolation between the k-points): 55 s on 16 vCPUs (AMD EPYC)."]}}